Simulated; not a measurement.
{"formula": "LiCO2Br", "space_group": "Pmmn", "property": "effective masses", "method": {"name": "r²SCAN+rVV10 without spin–orbit coupling or phonons, as the bare bands' conductivity masses, averaged over each edge's carriers at 300 K", "program": "The DFT code and BoltzTraP2 26.3.1", "known_error": "We have no test on bands as narrow as its holes', whose masses depend strongly on the functional, and whose real carriers often hop as small polarons, while in our tests the electrons' masses of 12 semiconductors were 8% off HSE06's."}, "notes": ["The layers lie in the ab plane.", "A carrier's mass is the harmonic mean over directions.", "The distance to the next band is the least at one k-point, among the states within 0.1 eV of the edge.", "Values are capped at 50 mₑ. A heavier mass is only rough, and the interpolation's noise can make it far too light.", "Coordinates of k are in the reciprocal axes of the conventional cell.", "The remaining notes are on the crystal's structure and ground state.", "The gap in r²SCAN+rVV10 is typically 20 to 30% too narrow, by our tests."], "structure": {"origin_choice": 2, "cell": {"a": 4.983, "b": 5.242, "c": 6.595}, "sites": [["Li", "2a", 0.25, 0.25, 0.1072], ["C", "2b", 0.25, 0.75, 0.6142], ["O", "4f", 0.5173, 0.25, 0.3862], ["Br", "2b", 0.25, 0.75, 0.0997]], "relaxed_in": "r²SCAN+rVV10", "starting_structure": "a calculated one from the Alexandria database"}, "values": {"electron_mass_mₑ": 0.53, "electron_masses_by_direction_mₑ": {"along c": 0.46, "along a": 0.5, "along b": 0.65}, "electron_mass_within_layers_mₑ": 0.56, "electron_density_of_states_mass_mₑ": 0.52, "effective_density_of_conduction_states_at_300_K_per_cm3": 9.5e+18, "conduction_bottom_at": "Γ", "distance_to_the_next_conduction_band_eV": 0.6, "hole_mass_mₑ": 4.2, "hole_masses_by_direction_mₑ": {"along b": 2.1, "along a": 4.0, "along c": "over 50"}, "hole_mass_within_layers_mₑ": 2.8, "hole_density_of_states_mass_mₑ": 11, "effective_density_of_valence_states_at_300_K_per_cm3": 9.3e+20, "valence_top_at": "zone-boundary point k = (0, 0, 0.5)", "distance_to_the_next_valence_band_eV": 0.0}, "ground_state": {"method": "r²SCAN+rVV10", "program": "dft", "energy_above_hull_meV_per_atom": 47, "magnetic_order": "none"}, "notes_on_the_results": {"notes": ["The valence band comes within 0.02 eV of its top at Γ too.", "Holes, whose edge lies at the zone-boundary point k = (0, 0, 0.5): 2.15 mₑ along b, 3.98 along a and 170 along c, with a harmonic mean of 4.16. Within the layers the mass runs from 2.15 mₑ along b to 3.98 along a, with a harmonic mean of 2.80. Their band comes within 0.02 eV of that edge at Γ, where the gap counts as direct. Their density-of-states mass, with all bands and valleys, is 11.1 mₑ. At the edge's own wavevector, the next band lies 0.43 eV lower. Among the states within 0.1 eV of the edge, that vertical distance falls to zero.", "The remaining notes are on the crystal's structure and ground state.", "The crystal's relaxation began in space group P2_1/m with 10 atoms in the primitive cell, and ended within 0.03 Å of the higher symmetry of space group Pmmn."]}, "run_times": {"this_property": ["r²SCAN+rVV10 single point with band energies, 5 runs (10 atoms, 60 k-points): from 6 s (bands at 91 k-points) to 8 s (bands at 320 k-points) on 16 vCPUs (Intel Xeon), summing to 35 s.", "BoltzTraP2, band interpolation and Boltzmann transport (10 atoms, 5 bands, 608 irreducible k-points): 7 s on 4 vCPUs (Intel Xeon).", "Together these used 9.8 vCPU-minutes."]}}